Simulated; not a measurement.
{"formula": "SrAg2PuF8", "space_group": "Pmmm", "property": "refractive index and optical absorption", "method": {"name": "r²SCAN by independent particles, moved to HSE06's gap, without excitons, local fields, phonons or spin–orbit coupling", "program": "dft", "known_error": "We have no test on magnets, and in our tests on 54 other crystals with direct gaps over 1.2 eV, it missed the refractive index measured below the gap by 3% on average."}, "notes": ["Spin–orbit coupling, which is left out, splits a partly filled f shell, and may change the gap and this spectrum markedly.", "The onsets share the error of HSE06's gap. We have no test on such magnets, and in our tests on four magnetic dioxides of actinides HSE06 missed the measured gap by 0.3 eV on average.", "The remaining notes are on the crystal's structure and ground state.", "A partly filled 5f shell has several states in r²SCAN, and a calculation can end in one that is up to 0.1 eV per atom above the lowest, with another gap and another ranking of the magnetic orders.", "r²SCAN puts the filled 5f levels of plutonium too high and the empty ones too low, so the real gap may be much wider than r²SCAN's, as it was by 1.5 to 2 eV in our tests of three dioxides.", "r²SCAN can choose the wrong magnetic order, or give one to a crystal that really has none."], "caution": "Some of these results are doubtful; see the notes after them.", "values": {"refractive_index_at_long_wavelengths": 1.65, "electronic_permittivity": 2.71, "refractive_index_at_589_nm": 1.71, "refractive_index_at_589_nm_by_polarisation": {"along a": 1.67, "along b": 1.73, "along c": 1.71}, "birefringence_at_long_wavelengths": 0.031, "birefringence_at_589_nm": 0.055, "abbe_number": null, "onset_of_direct_absorption_at_1_per_μm_eV": 2.36, "onset_above_band_gap_eV": 0.03, "onset_of_direct_absorption_at_10_per_μm_eV": 3.72, "direct_absorption_at_589_nm_per_μm": 0, "efficiency_of_an_ideal_solar_cell_0.5_μm_thick_by_direct_absorption_percent": 12.8}, "structure": {"cell": {"a": 3.975, "b": 5.794, "c": 8.039}, "sites": [["Ag", "2q", 0, 0, 0.2331], ["Sr", "1f", 0.5, 0.5, 0], ["Pu", "1h", 0.5, 0.5, 0.5], ["F", "2m", 0, 0.2574, 0], ["F", "2n", 0, 0.2873, 0.5], ["F", "4v", 0.5, 0.2761, 0.2781]], "relaxed_in": "r²SCAN", "starting_structure": "a calculated one from the Alexandria database"}, "ground_state": {"method": "r²SCAN", "program": "dft", "energy_above_hull_meV_per_atom": 32, "magnetic_order": "antiferromagnetic"}, "notes_on_the_results": {"notes": ["Every transition is moved up by 1.65 eV, which makes the least direct gap 2.33 eV, as in HSE06. That is also its band gap.", "The transition across r²SCAN's least direct gap is forbidden or nearly so: its Kane energy 2|p|²/m is under 0.01 eV. No transition at that point up to 3.0 eV higher has a mean Kane energy of 1 eV.", "The polarisations' onsets lie close together: their spread, from where one reaches 1 per μm to where all do, is 0.01 eV.", "Up to 9 eV, the mean ε₂, smoothed by 0.1 eV, has peaks of 0.55 at 2.9 eV, 0.81 at 3.8 eV, 0.43 at 4.9 eV and 2.2 at 8.6 eV.", "The mean index doesn't rise from 656 nm to 486, where it is 1.69 and 1.68, so it has no Abbe number.", "Sunlight (AM1.5G) offers 8.5 mA/cm² above the band gap of 2.33 eV, of which a film 500 nm thick on a mirror, with no reflection at its front, absorbs 6.9. With only the radiative loss of a perfect absorber with that gap, a film's efficiency would be 12.8%. That is as uncertain as the absorption near the edge.", "The shift exceeds the gap that it corrects, so the strength of the absorption near the edge is uncertain. Where that absorption is strong, the index is uncertain too, even at long wavelengths. In a magnet one shift for all transitions is crude, and those within an ion's own shell, which colour many such crystals, are missing. With Pu, spin–orbit coupling could lower the edge by anything from almost nothing to about 1.2 eV, and no value from this spectrum is corrected for that. If p, d or f levels of Pu form a band edge, spin–orbit coupling mixes them, which can brighten a weak or forbidden transition, though not one that parity forbids. r²SCAN misplaces the f levels of Pu, so the transitions from or to them are unreliable.", "The remaining notes are on the crystal's structure and ground state.", "The ground state's moments on plutonium are the spins alone, without the orbital moments that spin–orbit coupling brings. The real moments on plutonium, and their order, may be quite different, or they may vanish."]}, "run_times": {"this_property": ["HSE06 single point with band energies, 2 runs (24 atoms, 3×3×3 k-mesh, bands at 4 k-points, spin-polarised): 7.0 to 13 min each on 16 vCPUs (Intel Xeon).", "PBEsol+U single point, 2 runs (24 atoms, 9 k-points, spin-polarised): 16 s each on 4 vCPUs (Intel Xeon).", "PBEsol+U search for the lowest filling of the orbitals (24 atoms, 9 k-points, spin-polarised, light settings): 3.1 min on 4 vCPUs (Intel Xeon).", "r²SCAN single point with independent-particle optics, 2 runs (24 atoms, 135 k-points, spin-polarised): 50 s (1 k-point for the optics, 66 empty bands) and 24 min (111 empty bands, k·p interpolation between the k-points) on 16 vCPUs (Intel Xeon).", "Together these used 12 vCPU-hours."]}}